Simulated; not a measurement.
{"series": "Cu(dmap)2* (dmap is 1-dimethylamino-2-propoxide, C5H12NO), on the clean faces of conductors", "what_changes": "the face", "about": "These values are gathered from the members' own records, and the series may have further members that aren't given here. A pair of members is compared in the methods that have both. The methods disagree on it if two put it in opposite orders, each by more than any stated margin, and it's otherwise too close to tell if one is within that margin. Signs are counted likewise. A percentage is null where the mean size is within the margin. Agreement between methods doesn't show that they're right.", "quantities": [{"quantity": "the energy of Cu(dmap)2(g) → Cu(dmap)2*, in eV", "methods_and_checks": ["Plane-wave PAW DFT. rev-vdW-DF2 made the structures and vibrations, from starts that learned potentials proposed, and r²SCAN+rVV10, optB88-vdW and RPBE are single points on those structures. optB88-vdW is close kin to rev-vdW-DF2, so their agreement shows little, and RPBE has no dispersion, so it binds large fragments too weakly. A star marks what is adsorbed. Each fragment is alone in its cell on a clean face, where a film that grows is crowded and rough. Energies are electronic, with no zero-point energy unless they say so. Against 9 binding energies of H, O and small molecules on Ru, Rh and Ir, derived from measurements, the mean absolute error was 0.33 eV (29% of the mean size) in rev-vdW-DF2, 0.49 (43%) in r²SCAN+rVV10, 0.33 (29%) in optB88-vdW and 0.29 (25%) in RPBE. In rev-vdW-DF2, all of them were too strong. RPBE's error is mostly that of NH₃ and two alkanes, which it binds too weakly or not at all. In rev-vdW-DF2, 7 differences between them of over 0.2 eV (0.61 on average) were 25% off, and 100% had the right sign. So rev-vdW-DF2 missed our pass mark (0.2 eV and 25%, with differences under 50% off and 85% right in sign). Trends between faces are barely tested. No measured case had a halogen, a precursor or a large ligand, or was on Mo or a compound. In all 26 whole reactions that were checked against tabulated enthalpies (of metal halides, carbonyls and RuO₄), all four methods put the way from the gaseous precursor to the film too far uphill, by a mean 1.6 to 1.9 eV a molecule (47% to 57% of the mean size). Their spread doesn't show this error, and how it's shared among the steps is unknown."], "members": [{"member": "Cu(111)", "rev-vdW-DF2": -2.25, "r²SCAN+rVV10": -2.65, "optB88-vdW": -2.51, "RPBE": 0.02}, {"member": "η₂-CuAl(001)", "rev-vdW-DF2": -5.0, "r²SCAN+rVV10": -5.22, "optB88-vdW": -5.29, "RPBE": -2.72}, {"member": "θ-CuAl₂(001)", "note": "It is 0.27 eV higher in rev-vdW-DF2 in the lowest pose found with no bond past the usual limit.", "rev-vdW-DF2": -4.84, "r²SCAN+rVV10": -5.05, "optB88-vdW": -5.02, "RPBE": -2.65}, {"member": "θ-CuAl₂(101)", "note": "In DFT 1 of its 4 starts didn't stay whole, and the lowest of those became Cu(dmap)* + dmap*, so this minimum may be a high and short-lived one, whose energy is no guide to how strongly the face binds it.", "rev-vdW-DF2": -4.11, "r²SCAN+rVV10": -4.27, "optB88-vdW": -4.36, "RPBE": -2.34}], "agreement": {"margin": 0.05, "all methods but RPBE": {"on_each_member's_sign": {"agree": 4, "disagree": 0}, "on_each_pair's_order": {"agree": 6, "disagree": 0}}, "all methods": {"on_each_member's_sign": {"agree": 3, "disagree": 0, "too_close_to_tell": 1}, "on_each_pair's_order": {"agree": 6, "disagree": 0}}, "r²SCAN+rVV10 against rev-vdW-DF2": {"on_each_member's_sign": {"agree": 4, "disagree": 0}, "on_each_pair's_order": {"agree": 6, "disagree": 0}, "mean_difference": -0.247, "mean_absolute_difference_as_percent_of_the_mean_size": 6.1, "mean_absolute_difference_in_changes_between_members_as_percent_of_their_mean_size": 8.1}, "optB88-vdW against rev-vdW-DF2": {"on_each_member's_sign": {"agree": 4, "disagree": 0}, "on_each_pair's_order": {"agree": 6, "disagree": 0}, "mean_difference": -0.245, "mean_absolute_difference_as_percent_of_the_mean_size": 6.0, "mean_absolute_difference_in_changes_between_members_as_percent_of_their_mean_size": 3.8}, "RPBE against rev-vdW-DF2": {"on_each_member's_sign": {"agree": 3, "disagree": 0, "too_close_to_tell": 1}, "on_each_pair's_order": {"agree": 6, "disagree": 0}, "mean_difference": 2.13, "mean_absolute_difference_as_percent_of_the_mean_size": 52.5, "mean_absolute_difference_in_changes_between_members_as_percent_of_their_mean_size": 17.9}}}]}